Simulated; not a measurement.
{"formula": "HfGeO4", "space_group": "I4_1/a", "property": "relaxed structure and ground state", "method": {"name": "BEEF-vdW", "program": "VASP 6.6.1", "in_general": "The crystal is relaxed with density functional theory in VASP, a plane-wave PAW code, using BEEF-vdW, a nonlocal van der Waals functional that was trained on molecules, solids and surfaces, with spin. DFT starts from a learned potential's guess (PET-MAD or PET-OMat) where that lies near the starting structure, and from the starting structure too where the guess goes far. A few collinear magnetic orders are tried wherever a moment survives, and the relaxation keeps the starting symmetry unless such an order lowers it. All this is at 0 K, for perfectly ordered crystals, without zero-point energy, spin–orbit coupling or a Hubbard U. VASP gives the energies, forces and stresses, and our own optimiser moves the atoms and the cell, with the stress corrected for the finite cutoff."}, "values": {"volume_Å3_per_atom": 10.69, "density_g_per_cm3": 8.16, "formation_energy_eV_per_atom": -2.553, "band_gap_eV": 4.13, "least_direct_gap_eV": 4.15, "magnetic_order": "none"}, "structure": {"origin_choice": 2, "cell": {"a": 4.905, "c": 10.667}, "sites": [["Hf", "4a", 0, 0.25, 0.125], ["Ge", "4b", 0, 0.25, 0.625], ["O", "16f", 0.1736, 0.0196, 0.2937]], "relaxed_in": "BEEF-vdW", "starting_structure": "a measured one from the Crystallography Open Database", "before_relaxation": {"space_group": "I4_1/a", "origin_choice": 2, "cell": {"a": 4.862, "c": 10.497}, "sites": [["Hf", "4a", 0, 0.25, 0.125], ["Ge", "4b", 0, 0.25, 0.625], ["O", "16f", 0.1739, 0.0178, 0.2919]]}}, "measured": ["Measured at an unlisted temperature: a = 4.862 Å and c = 10.497 Å (Ennaciri et al., Journal of the Less Common Metals, 1986; COD 1001684). The relaxed volume is 3.4% larger. In the measured cell, the relaxed fractional coordinates put every atom within 0.03 Å of its measured place."], "notes_on_the_results": {"notes": ["Relaxed HfGeO₄: space group I4_1/a, 12 atoms in the primitive cell, 10.69 Å³ per atom, 8.16 g/cm³", "Neighbours: Hf has 8 O (4 at 2.14 and 4 at 2.29 Å) [HfO₈ triangular dodecahedron]. Ge has 4 O at 1.80 Å [GeO₄ tetrahedron, angles 103 to 122°]. O has 1 Ge at 1.80 Å and 2 Hf at 2.14 and 2.29 Å. The shortest Hf–Ge distance is 3.47 Å, Hf–Hf 3.62 Å and Ge–Ge 3.62 Å.", "Formation energy: −2.553 eV per atom, from hcp Hf (space group P6_3/mmc), Ge (space group Fd-3m) and O₂ molecules.", "Magnetism: no moments survive from a start with parallel spins.", "Band gap (BEEF-vdW): 4.13 eV, indirect, from Γ to a point near k = (0.57, 0.13, 0.01). The least direct gap is 4.15 eV, at Γ. Here k is in the reciprocal axes of the conventional cell."]}, "run_times": {"this_calculation": ["VASP, BEEF-vdW single point, 2 runs (12 atoms): 59 s (144 k-points) and 65 s (36 k-points, spin-polarised, light settings) on 16 vCPUs.", "The learned potential PET-OMat, finite-difference Hessian to precondition DFT's relaxation (12 atoms): 11 s on 4 vCPUs (AMD EPYC).", "VASP, BEEF-vdW relaxation (12 atoms, 36 k-points, 4 steps): 1.7 min on 16 vCPUs (Intel Xeon).", "VASP, BEEF-vdW single point with band energies (12 atoms, 75 k-points, bands at 113 k-points): 1.7 min on 16 vCPUs (AMD EPYC).", "Together these used 89 vCPU-minutes."]}}